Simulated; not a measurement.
{"formula": "MgMnSiO5", "space_group": "P-1", "property": "electric field gradients and quadrupole couplings", "method": {"name": "r²SCAN+U (U = 1.7 eV on Mn)", "program": "dft", "known_error": "In our tests on 74 crystals, none a known magnet or with a U, 83 quadrupole couplings lay typically 10% from the measured ones, but small ones can be far off, and in four salts with nearly degenerate d orbitals Fe's Mössbauer splittings were mostly 1.6 to 3 times too large."}, "notes": ["The gradients are for atoms at rest. Vzz is the tensor's principal value of largest size. A coupling is the size of eQVzz/h, for the isotope's tabulated quadrupole moment Q (Stone, IAEA, INDC(NDS)-0833, 2021). A site's number counts its element's sites in the structure's order.", "The gradients are those of the magnetic state, whose order, uneven filling of the orbitals or slight distortion can give a site a gradient or an asymmetry that the structure's symmetry forbids. Where it makes a site's atoms differ, the largest is given. An NQR line leaves out the hyperfine field of that order, which would split it.", "The remaining notes are on the crystal's structure and ground state.", "In our tests on oxides, the gap in r²SCAN with a U missed measured ones by 0.5 eV on average, and was about as often too wide as too narrow.", "r²SCAN+U can choose the wrong magnetic order, or give one to a crystal that really has none."], "caution": "Some of these results are doubtful; see the notes after them.", "values": {"sites": {"Mg": {"Vzz_1e21_V_per_m2": 3.23, "asymmetry": 0.75, "isotope": "25Mg", "quadrupole_coupling_size_MHz": 15.5, "highest_NQR_line_MHz": 4.28}, "Mn1": {"Vzz_1e21_V_per_m2": -7.05, "asymmetry": 0.45, "Vzz_axis": "towards a neighbouring O", "isotope": "55Mn", "quadrupole_coupling_size_MHz": 56.2, "highest_NQR_line_MHz": 16.3}, "Mn2": {"Vzz_1e21_V_per_m2": -8.14, "asymmetry": 0.73, "Vzz_axis": "towards a neighbouring O", "isotope": "55Mn", "quadrupole_coupling_size_MHz": 65.0, "highest_NQR_line_MHz": 18.0}, "Si": {"Vzz_1e21_V_per_m2": -1.63, "asymmetry": 0.59}, "O1": {"Vzz_1e21_V_per_m2": -7.02, "asymmetry": 0.84, "isotope": "17O", "quadrupole_coupling_size_MHz": 4.34, "highest_NQR_line_MHz": 1.18}, "O2": {"Vzz_1e21_V_per_m2": 8.96, "asymmetry": 0.73, "isotope": "17O", "quadrupole_coupling_size_MHz": 5.55, "highest_NQR_line_MHz": 1.54}, "O3": {"Vzz_1e21_V_per_m2": 7.75, "asymmetry": 0.89, "isotope": "17O", "quadrupole_coupling_size_MHz": 4.8, "highest_NQR_line_MHz": 1.29}, "O4": {"Vzz_1e21_V_per_m2": 7.57, "asymmetry": 0.31, "isotope": "17O", "quadrupole_coupling_size_MHz": 4.68, "highest_NQR_line_MHz": 1.38}, "O5": {"Vzz_1e21_V_per_m2": 7.51, "asymmetry": 0.75, "isotope": "17O", "quadrupole_coupling_size_MHz": 4.65, "highest_NQR_line_MHz": 1.28}}}, "structure": {"cell": {"a": 5.048, "b": 5.312, "c": 6.763, "alpha": 105.61, "beta": 101.21, "gamma": 108.28}, "sites": [["Mg", "2i", 0.3508, 0.7117, 0.2702], ["Mn", "1a", 0, 0, 0], ["Mn", "1b", 0, 0, 0.5], ["Si", "2i", 0.3086, 0.6789, 0.757], ["O", "2i", 0.025, 0.6493, 0.8448], ["O", "2i", 0.1036, 0.9348, 0.2507], ["O", "2i", 0.2979, 0.3715, 0.6154], ["O", "2i", 0.3019, 0.8677, 0.5982], ["O", "2i", 0.4007, 0.2081, 0.0375]], "relaxed_in": "r²SCAN+U (U = 1.7 eV on Mn)", "starting_structure": "a calculated one from the Alexandria database"}, "ground_state": {"method": "r²SCAN+U", "program": "dft", "energy_above_hull_meV_per_atom": 62, "magnetic_order": "antiferromagnetic"}, "notes_on_the_results": {"notes": ["By Löwdin's projections, Mn1's d orbitals hold 4.93 electrons, and dxy + dx²−y² − (dxz + dyz)/2 − dz² is −0.09, with z along the axis of Vzz; Mn2's d orbitals hold 4.93 electrons, and dxy + dx²−y² − (dxz + dyz)/2 − dz² is −0.13, with z along the axis of Vzz. These counts move charge from anions to cations, so they compare only between sites with like neighbours, and to about 0.03 electron. A positive imbalance makes Vzz more positive, but uneven p orbitals, which aren't counted, often outweigh it.", "Where the asymmetry is near 1, Vzz's sign and axis say little."]}, "run_times": {"this_property": ["r²SCAN+U single point with electric field gradients (32 atoms, 120 k-points, spin-polarised): 56 s on 16 vCPUs (AMD EPYC).", "r²SCAN+U single point (32 atoms, 120 k-points, spin-polarised): 67 s on 16 vCPUs (AMD EPYC).", "Together these used 33 vCPU-minutes."]}}